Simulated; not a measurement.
{"formula": "LiFe(PO4)(OH)", "space_group": "P-1", "property": "electronic permittivity and Born charges", "method": {"name": "HSE06 perturbation theory, with the ions held, on the structure from r²SCAN+U (U = 2.5 eV on Fe), in its magnetic order", "program": "dft", "known_error": "In our tests of HSE06 on 15 magnetic insulators, beside four in which it gave no value or didn't finish, the electronic permittivity was typically 6% from the measured one, and no crystal's mean error was much over 10%, except in two compounds of Eu, whose values were 20 and 51% too high, but no tested crystal was molecular or hydrogen-bonded."}, "notes": ["The indices and the reflectance, at normal incidence, hold well below the gap and above the vibrations, and the polarisability is by Clausius and Mossotti's relation. A single permittivity is a mean over directions, and the single index and the reflectance follow from the mean electronic permittivity. The principal indices are listed lowest first, and the birefringence is their spread.", "Tensors have x along a and y in the plane of a and b, and a Born tensor is that of the atom at its site's listed position, with a row for each direction of the field. An element's sites are numbered in the structure's order.", "The structure's stability wasn't tested in HSE06.", "The remaining notes are on the crystal's structure and ground state.", "In our tests on oxides, the gap in r²SCAN with a U missed measured ones by 0.5 eV on average, and was about as often too wide as too narrow.", "r²SCAN+U can choose the wrong magnetic order, or give one to a crystal that really has none."], "values": {"electronic_permittivity": 3.27, "refractive_index": 1.81, "principal_refractive_indices": [1.778, 1.8, 1.845], "birefringence": 0.067, "reflectance_below_the_gap": 0.083, "electronic_polarisability_Å3_per_formula_unit": 9.01, "electronic_permittivity_tensor": [[3.28, 0.1, 0.07], [0.1, 3.26, 0.03], [0.07, 0.03, 3.27]], "born_charges_e": [{"site": "Li", "mean": 1.12, "tensor": [[1.17, -0.04, 0.01], [-0.04, 1.19, -0.02], [0.04, -0.02, 0.99]]}, {"site": "Fe1", "mean": 3.76, "tensor": [[4.09, 0.28, -0.17], [0.26, 3.33, -0.07], [0.55, 0.41, 3.86]]}, {"site": "Fe2", "mean": 3.92, "tensor": [[3.41, -0.23, -0.08], [0.34, 4.34, 0.07], [0.09, -0.19, 4.02]]}, {"site": "H", "mean": 0.56, "tensor": [[0.94, 0.25, 0.14], [0.13, 0.39, 0.06], [0.09, 0.05, 0.35]]}, {"site": "P", "mean": 4.01, "tensor": [[3.96, 0.21, 0.69], [-0.25, 4.19, 0.32], [-0.26, 0.06, 3.88]]}, {"site": "O1", "mean": -1.89, "tensor": [[-2.44, 0.19, 0.67], [0.21, -1.6, -0.15], [0.72, -0.17, -1.63]]}, {"site": "O2", "mean": -1.7, "tensor": [[-1.64, -0.13, 0.33], [-0.14, -1.25, 0.37], [0.35, 0.41, -2.22]]}, {"site": "O3", "mean": -1.94, "tensor": [[-1.67, 0.34, -0.42], [0.31, -2.34, 0.8], [-0.32, 0.88, -1.8]]}, {"site": "O4", "mean": -1.98, "tensor": [[-1.42, -0.14, -0.28], [0.03, -2.78, -1.0], [-0.12, -0.94, -1.74]]}, {"site": "O5", "mean": -2.02, "tensor": [[-2.66, -0.71, -1.02], [-0.56, -1.63, -0.39], [-0.84, -0.39, -1.75]]}]}, "measured": ["Measured: refractive index 1.807 (tavorite, at 589 nm, average index).", "Measured: refractive index 1.807 (tavorite, at 589 nm, mean index, natural mineral, minor Mn)."], "structure": {"cell": {"a": 5.111, "b": 5.358, "c": 7.305, "alpha": 106.32, "beta": 109.22, "gamma": 97.92}, "sites": [["Li", "2i", 0.2532, 0.6068, 0.1747], ["Fe", "1a", 0, 0, 0], ["Fe", "1b", 0, 0, 0.5], ["H", "2i", 0.3574, 0.0675, 0.3451], ["P", "2i", 0.3239, 0.6357, 0.77], ["O", "2i", 0.1131, 0.6543, 0.8815], ["O", "2i", 0.1611, 0.9537, 0.2775], ["O", "2i", 0.2665, 0.7856, 0.6164], ["O", "2i", 0.314, 0.34, 0.665], ["O", "2i", 0.3674, 0.2448, 0.0667]], "relaxed_in": "r²SCAN+U (U = 2.5 eV on Fe)", "starting_structure": "a measured one from the Crystallography Open Database"}, "ground_state": {"method": "r²SCAN+U", "program": "dft", "energy_above_hull_meV_per_atom": 0, "magnetic_order": "antiferromagnetic"}, "run_times": {"this_property": ["HSE06 single point (36 atoms, 18 k-points, spin-polarised): 55 s on 16 vCPUs (Intel Xeon).", "HSE06 DFPT permittivity and Born charges with their ground state (36 atoms, 18 k-points, further k-points of its own for the field's response, spin-polarised): 8.0 min on 32 vCPUs (Intel Xeon).", "Together these used 4.5 vCPU-hours."]}}